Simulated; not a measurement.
{"formula": "Rb2AsCl3F2", "space_group": "P-1", "property": "electric field gradients and quadrupole couplings", "method": {"name": "r²SCAN+rVV10", "program": "dft", "known_error": "In our tests on 74 crystals, 83 quadrupole couplings of various elements lay typically 10% from the measured ones, and within 25% four times in five, though small ones can be far off."}, "notes": ["The gradients are for atoms at rest. Vzz is the tensor's principal value of largest size. A coupling is the size of eQVzz/h, for the isotope's tabulated quadrupole moment Q (Stone, IAEA, INDC(NDS)-0833, 2021). A site's number counts its element's sites in the structure's order.", "The remaining notes are on the crystal's structure and ground state.", "The gap of a halide in r²SCAN+rVV10 is typically 25 to 35% too narrow, by our tests."], "values": {"sites": {"Rb1": {"Vzz_1e21_V_per_m2": -3.15, "asymmetry": 0.1, "isotope": "87Rb", "quadrupole_coupling_size_MHz": 10.2, "highest_NQR_line_MHz": 5.09}, "Rb2": {"Vzz_1e21_V_per_m2": -0.73, "asymmetry": 0.15, "isotope": "87Rb", "quadrupole_coupling_size_MHz": 2.36, "highest_NQR_line_MHz": 1.18}, "Rb3": {"Vzz_1e21_V_per_m2": -2.48, "asymmetry": 0.18, "isotope": "87Rb", "quadrupole_coupling_size_MHz": 8.01, "highest_NQR_line_MHz": 4.03}, "As1": {"Vzz_1e21_V_per_m2": -0.32, "asymmetry": 0.22, "isotope": "75As", "quadrupole_coupling_size_MHz": 2.42, "highest_NQR_line_MHz": 1.22}, "As2": {"Vzz_1e21_V_per_m2": -21.0, "asymmetry": 0.02, "isotope": "75As", "quadrupole_coupling_size_MHz": 158, "highest_NQR_line_MHz": 79.0}, "Cl1": {"Vzz_1e21_V_per_m2": 6.97, "asymmetry": 0.3, "Vzz_axis": "towards a neighbouring As", "isotope": "35Cl", "quadrupole_coupling_size_MHz": 13.8, "highest_NQR_line_MHz": 6.99}, "Cl2": {"Vzz_1e21_V_per_m2": 13.0, "asymmetry": 0.05, "Vzz_axis": "towards a neighbouring As", "isotope": "35Cl", "quadrupole_coupling_size_MHz": 25.6, "highest_NQR_line_MHz": 12.8}, "Cl3": {"Vzz_1e21_V_per_m2": -2.48, "asymmetry": 0.39, "Vzz_axis": "at 81° to its shortest bond (to As)", "isotope": "35Cl", "quadrupole_coupling_size_MHz": 4.91, "highest_NQR_line_MHz": 2.51}, "Cl4": {"Vzz_1e21_V_per_m2": 13.0, "asymmetry": 0.05, "Vzz_axis": "towards a neighbouring As", "isotope": "35Cl", "quadrupole_coupling_size_MHz": 25.7, "highest_NQR_line_MHz": 12.8}, "Cl5": {"Vzz_1e21_V_per_m2": 13.0, "asymmetry": 0.05, "Vzz_axis": "towards a neighbouring As", "isotope": "35Cl", "quadrupole_coupling_size_MHz": 25.7, "highest_NQR_line_MHz": 12.9}, "F1": {"Vzz_1e21_V_per_m2": 14.1, "asymmetry": 0.01}, "F2": {"Vzz_1e21_V_per_m2": 14.8, "asymmetry": 0.01}, "F3": {"Vzz_1e21_V_per_m2": 15.0, "asymmetry": 0.02}}}, "structure": {"cell": {"a": 7.277, "b": 7.281, "c": 12.766, "alpha": 84.56, "beta": 79.05, "gamma": 60.13}, "sites": [["Rb", "2i", 0.1048, 0.003, 0.6788], ["Rb", "2i", 0.3029, 0.3337, 0.0906], ["Rb", "2i", 0.4359, 0.3347, 0.6863], ["As", "1a", 0, 0, 0], ["As", "2i", 0.2006, 0.3357, 0.3902], ["Cl", "1f", 0.5, 0, 0.5], ["Cl", "2i", 0.1607, 0.6782, 0.885], ["Cl", "2i", 0.1863, 0.6777, 0.4995], ["Cl", "2i", 0.2389, 0.1223, 0.8854], ["Cl", "2i", 0.2843, 0.8, 0.1147], ["F", "2i", 0.0255, 0.5375, 0.307], ["F", "2i", 0.2287, 0.1362, 0.306], ["F", "2i", 0.4271, 0.3363, 0.3057]], "relaxed_in": "r²SCAN+rVV10", "starting_structure": "a guess, made by putting other elements into another crystal's structure, and relaxing or resizing it with learned potentials"}, "ground_state": {"method": "r²SCAN+rVV10", "program": "dft", "energy_above_hull_meV_per_atom": 0, "magnetic_order": "none"}, "notes_on_the_results": {"notes": ["By Löwdin's projections, Cl2's p orbital along the axis of Vzz holds 1.68 electrons, and the two across it 1.94 each on average; Cl4's p orbital along the axis of Vzz holds 1.68 electrons, and the two across it 1.94 each on average; Cl5's p orbital along the axis of Vzz holds 1.68 electrons, and the two across it 1.94 each on average. These counts move charge from anions to cations, so they compare only between sites with like neighbours, and to about 0.03 electron. In our tests such counts followed large changes of a gradient, but not always those of about 10%."]}, "run_times": {"this_property": ["r²SCAN+rVV10 single point with electric field gradients (24 atoms, 75 k-points): 37 s on 16 vCPUs (Intel Xeon).", "r²SCAN+rVV10 single point (24 atoms, 75 k-points): 42 s on 16 vCPUs (Intel Xeon).", "Together these used 21 vCPU-minutes."]}}